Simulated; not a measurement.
{"formula": "Y2CuPdO6", "space_group": "P2_1/c", "property": "effective masses", "method": {"name": "r²SCAN without spin–orbit coupling or phonons, as the bare bands' conductivity masses, averaged over each edge's carriers at 300 K", "program": "The DFT code and BoltzTraP2 26.3.1", "known_error": "We have no test on magnets, whose masses depend strongly on the functional."}, "notes": ["A carrier's mass is the harmonic mean over directions.", "The distance to the next band is the least at one k-point, among the states within 0.1 eV of the edge.", "A density-of-states mass is that of one band with both spins which would hold as many carriers.", "The moments are held in their order, which a real crystal may have lost at 300 K. Another order, even of nearly the same energy, can halve or double a heavy mass.", "Values are capped at 50 mₑ. A heavier mass is only rough, and the interpolation's noise can make it far too light.", "Coordinates of k are in the reciprocal axes of the conventional cell.", "The remaining notes are on the crystal's structure and ground state.", "r²SCAN binds monovalent Cu in oxides too weakly against divalent Cu and the metal, by about 0.1 eV for each Cu atom in our test against measurement. So it makes Cu₂O unstable against CuO and Cu, though the real one is stable.", "r²SCAN can choose the wrong magnetic order, or give one to a crystal that really has none."], "caution": "Some of these results are doubtful; see the notes after them.", "values": {"electron_mass_mₑ": 2.6, "electron_masses_by_direction_mₑ": {"along b": 2.2, "at 9° from [10−1]": 2.7, "at 26° from [101]": 2.9}, "electron_density_of_states_mass_mₑ": 4.0, "effective_density_of_conduction_states_at_300_K_per_cm3": 2e+20, "conduction_bottom_at": "Γ", "distance_to_the_next_conduction_band_of_its_spin_eV": 0.0, "distance_to_the_conduction_bottom_of_the_other_spin_eV": 0.93, "hole_mass_mₑ": 1.1, "hole_masses_by_direction_mₑ": {"along a": 0.56, "along b": 0.97, "normal to the ab plane": "over 50"}, "hole_density_of_states_mass_mₑ": 2.1, "effective_density_of_valence_states_at_300_K_per_cm3": 7.4e+19, "valence_top_at": "zone-boundary point k = (0.5, 0, 0)", "distance_to_the_next_valence_band_of_its_spin_eV": 0.0, "distance_to_the_valence_top_of_the_other_spin_eV": 0.58}, "structure": {"cell": {"a": 5.313, "b": 5.798, "c": 9.044, "beta": 125.6}, "sites": [["Y", "4e", 0.2726, 0.0825, 0.7503], ["Cu", "2a", 0, 0, 0], ["Pd", "2d", 0.5, 0, 0.5], ["O", "4e", 0.1242, 0.0451, 0.2445], ["O", "4e", 0.2427, 0.684, 0.0562], ["O", "4e", 0.3775, 0.1957, 0.0549]], "relaxed_in": "r²SCAN", "starting_structure": "a calculated one from the Alexandria database"}, "ground_state": {"method": "r²SCAN", "program": "dft", "energy_above_hull_meV_per_atom": 45, "magnetic_order": "ferromagnetic"}, "notes_on_the_results": {"notes": ["Holes, whose edge lies at the zone-boundary point k = (0.5, 0, 0): 0.56 mₑ along a, 0.97 along b and 180 normal to the ab plane, with a harmonic mean of 1.06. Their density-of-states mass, that of one band with both spins which would hold as many carriers as all their valleys do, is 2.06 mₑ. At the edge's own wavevector, the next band of its spin lies 0.02 eV lower. Among the states within 0.1 eV of the edge, that vertical distance falls to zero. The other spin's edge lies about 0.58 eV lower.", "HSE06 puts the conduction bottom at zone-boundary point k = (0.5, 0.5, −0.5), so the electrons' masses may differ from these.", "The gap of these bands, 0.18 eV, is well under HSE06's, 1.95, but HSE06 can overstate the gaps of such compounds, so either may be the nearer.", "The remaining notes are on the crystal's structure and ground state.", "Without a U, the gap in r²SCAN of a compound with moments on an open d shell can be several times too narrow."]}, "run_times": {"this_property": ["r²SCAN single point with band energies, 6 runs (20 atoms, 192 k-points, spin-polarised): from 15 s (bands at 1 k-point) to 60 s (bands at 320 k-points) on 16 vCPUs (AMD EPYC), summing to 4.0 min.", "BoltzTraP2, band interpolation and Boltzmann transport (20 atoms, 4 bands, 586 irreducible k-points): 6 s on 4 vCPUs (AMD EPYC).", "Together these used 65 vCPU-minutes."]}}